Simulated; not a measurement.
{"formula": "MgRhAuIn", "space_group": "P4mm", "property": "orbital make-up of the electronic states", "method": {"name": "r²SCAN, with Löwdin's projections of the states", "program": "our DFT code", "known_error": "In our tests on 61 crystals, our DFT code and VASP agreed within 0.05 eV on a centre and 1 point on a share nine times in ten, but another choice of orbitals often changes a share by 10 to 60% of itself, and typically moves a centre by 0.1 eV, or by 0.3 for an early metal's d and 0.7 for a metal's p."}, "notes": ["Our DFT code projects the states on free atoms' orbitals, made orthogonal by Löwdin's method, and our own script averages over energy, so counts and shares are approximate.", "A shell's centre is the mean energy of the middle 80% of its filled states, over all its element's atoms, and its marks are the means around their 10% and 90% points. Its count includes its share of the bonds, so a formally empty shell has one too.", "Energies are from the Fermi level, and states are counted down to −12 eV, or −17 for In 5s and In 5p. A shell may have gaps between its marks, so its centre is a mean and needn't be a level. Weight in a distant band can pull a mark far out, and the centre too.", "Densities of states are of both spins, and are converged to about 5%, except beside narrow peaks and in dips. Those at the Fermi level are averaged over about 0.1 eV, so beside a steep edge they take in its tail.", "The rest of the states lies in shells that aren't named, such as most elements' outer s, or in no orbital, as between the atoms. Most metals' empty p shells aren't projected on, so their neighbours' counts and shares take in part of that weight.", "These states are calculated without spin–orbit coupling, which would split Au 5d and In 5p."], "values": {"filled_shells": {"Rh 4d": {"electrons_per_atom": 8.7, "centre_eV": -2.27, "lower_mark_eV": -4.0, "upper_mark_eV": -1.1}, "Au 5d": {"electrons_per_atom": 9.7, "centre_eV": -5.1, "lower_mark_eV": -6.2, "upper_mark_eV": -3.7}, "In 5s": {"electrons_per_atom": 1.1, "centre_eV": -6.61, "lower_mark_eV": -9.3, "upper_mark_eV": -2.4}, "In 5p": {"electrons_per_atom": 2.3, "centre_eV": -4.02, "lower_mark_eV": -7.7, "upper_mark_eV": -0.8}}, "states_at_the_fermi_level_per_eV_per_atom": 0.34, "mean_states_per_eV_per_atom_in_ranges_from_the_fermi_level": {"−1.5 to 0 eV": 0.45, "−0.3 to 0 eV": 0.4, "0 to 0.3 eV": 0.33, "0 to 1.5 eV": 0.33}, "shares_at_the_fermi_level_percent": {"Rh 4d": 41, "In 5p": 22, "Au 5d": 6, "In 5s": 6, "the rest": 26}, "states_at_the_fermi_level_per_eV_per_atom_of_its_element": {"Rh 4d": 0.55, "Au 5d": 0.077, "In 5s": 0.074, "In 5p": 0.3}}, "structure": {"cell": {"a": 3.242, "c": 6.483}, "sites": [["Mg", "1a", 0, 0, 0], ["Rh", "1b", 0.5, 0.5, 0.2333], ["Au", "1b", 0.5, 0.5, 0.7515], ["In", "1a", 0, 0, 0.4662]], "relaxed_in": "r²SCAN", "starting_structure": "a calculated one from the Alexandria database"}, "ground_state": {"method": "r²SCAN", "program": "our DFT code", "energy_above_hull_meV_per_atom": 92, "magnetic_order": "none"}, "notes_on_the_results": {"notes": ["Within 1.5 eV of the Fermi level the density of states, per eV and atom and averaged over about 0.1 eV, is highest (1.16) at the lower end of that range. Within 1.5 eV of the Fermi level it is lowest (0.27) at −0.85 eV."]}, "run_times": {"this_property": ["Our DFT code, r²SCAN single point with density of states (4 atoms, 726 k-points, 4,000-point k-mesh for the density of states): 25 s on 4 vCPUs (AMD EPYC)."]}}